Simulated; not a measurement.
{"formula": "C22H16N2O", "space_group": "P1", "property": "electric field gradients and quadrupole couplings", "method": {"name": "r²SCAN+rVV10", "program": "dft", "known_error": "In our tests on 74 crystals, 83 quadrupole couplings of various elements lay typically 10% from the measured ones, and within 25% four times in five, though small ones can be far off."}, "notes": ["The gradients are for atoms at rest. Vzz is the tensor's principal value of largest size. A coupling is the size of eQVzz/h, for the isotope's tabulated quadrupole moment Q (Stone, IAEA, INDC(NDS)-0833, 2021). A site's number counts its element's sites in the structure's order.", "Our tests had no ²H, and no ¹⁴N in a molecule. Where water or a CH₃, NH₃ or NH₄ group turns, a measured coupling is an average, and can be far smaller.", "The remaining notes are on the crystal's structure and ground state.", "In a crystal of molecules, the gap in r²SCAN+rVV10 was typically 35 to 45% narrower than by G₀W₀ in our tests."], "caution": "Some of these results are doubtful; see the notes after them.", "structure": {"cell": {"a": 5.17, "b": 9.035, "c": 9.251, "alpha": 115.36, "beta": 93.24, "gamma": 98.04}, "sites": [["C", "1a", 0, 0, 0], ["C", "1a", 0.0088, 0.902, 0.8344], ["C", "1a", 0.0717, 0.3999, 0.5934], ["C", "1a", 0.1092, 0.3042, 0.6754], ["C", "1a", 0.2005, 0.1372, 0.0861], ["C", "1a", 0.2211, 0.9389, 0.7621], ["C", "1a", 0.2087, 0.7438, 0.2836], ["C", "1a", 0.3038, 0.9141, 0.3469], ["C", "1a", 0.3537, 0.6424, 0.3188], ["C", "1a", 0.4104, 0.1759, 0.0134], ["C", "1a", 0.4204, 0.0748, 0.8518], ["C", "1a", 0.5433, 0.983, 0.4466], ["C", "1a", 0.5909, 0.7119, 0.4228], ["C", "1a", 0.634, 0.8016, 0.0012], ["C", "1a", 0.6526, 0.6883, 0.8302], ["C", "1a", 0.6849, 0.883, 0.4865], ["C", "1a", 0.7339, 0.5937, 0.453], ["C", "1a", 0.7929, 0.9496, 0.0778], ["C", "1a", 0.8042, 0.5472, 0.7975], ["C", "1a", 0.8373, 0.45, 0.8761], ["C", "1a", 0.9206, 0.5219, 0.6586], ["C", "1a", 0.9943, 0.3287, 0.8145], ["H", "1a", 0.029, 0.2535, 0.8761], ["H", "1a", 0.0222, 0.6904, 0.2059], ["H", "1a", 0.161, 0.3822, 0.4854], ["H", "1a", 0.192, 0.2125, 0.2134], ["H", "1a", 0.2315, 0.2099, 0.631], ["H", "1a", 0.2335, 0.8602, 0.6366], ["H", "1a", 0.1914, 0.9921, 0.317], ["H", "1a", 0.2822, 0.5093, 0.2678], ["H", "1a", 0.453, 0.6339, 0.7649], ["H", "1a", 0.5657, 0.2809, 0.0848], ["H", "1a", 0.4841, 0.7591, 0.059], ["H", "1a", 0.5853, 0.0999, 0.7935], ["H", "1a", 0.6206, 0.1154, 0.4949], ["H", "1a", 0.7443, 0.4675, 0.9831], ["H", "1a", 0.7743, 0.0337, 0.2011], ["H", "1a", 0.8697, 0.9385, 0.5655], ["O", "1a", 0.7423, 0.4556, 0.3462], ["N", "1a", 0.7893, 0.775, 0.743], ["N", "1a", 0.8611, 0.6428, 0.6067]], "relaxed_in": "r²SCAN+rVV10", "starting_structure": "a measured one from the Crystallography Open Database"}, "values": {"sites": {"C1": {"Vzz_1e21_V_per_m2": 2.11, "asymmetry": 0.35}, "C2": {"Vzz_1e21_V_per_m2": -2.84, "asymmetry": 0.4}, "C3": {"Vzz_1e21_V_per_m2": 2.42, "asymmetry": 0.23}, "C4": {"Vzz_1e21_V_per_m2": 2.84, "asymmetry": 0.12}, "C5": {"Vzz_1e21_V_per_m2": 2.7, "asymmetry": 0.33}, "C6": {"Vzz_1e21_V_per_m2": 2.24, "asymmetry": 0.29}, "C7": {"Vzz_1e21_V_per_m2": 3.03, "asymmetry": 0.06}, "C8": {"Vzz_1e21_V_per_m2": 3.23, "asymmetry": 0.12}, "C9": {"Vzz_1e21_V_per_m2": 3.16, "asymmetry": 0.14}, "C10": {"Vzz_1e21_V_per_m2": 2.79, "asymmetry": 0.07}, "C11": {"Vzz_1e21_V_per_m2": 3.06, "asymmetry": 0.13}, "C12": {"Vzz_1e21_V_per_m2": 2.92, "asymmetry": 0.11}, "C13": {"Vzz_1e21_V_per_m2": 2.14, "asymmetry": 0.73}, "C14": {"Vzz_1e21_V_per_m2": 2.15, "asymmetry": 0.91}, "C15": {"Vzz_1e21_V_per_m2": 2.79, "asymmetry": 0.4}, "C16": {"Vzz_1e21_V_per_m2": 3.13, "asymmetry": 0.14}, "C17": {"Vzz_1e21_V_per_m2": 3.42, "asymmetry": 0.7}, "C18": {"Vzz_1e21_V_per_m2": 2.77, "asymmetry": 0.53}, "C19": {"Vzz_1e21_V_per_m2": 2.43, "asymmetry": 0.52}, "C20": {"Vzz_1e21_V_per_m2": 2.77, "asymmetry": 0.09}, "C21": {"Vzz_1e21_V_per_m2": -2.96, "asymmetry": 0.18}, "C22": {"Vzz_1e21_V_per_m2": 2.98, "asymmetry": 0.07}, "H1": {"Vzz_1e21_V_per_m2": 2.85, "asymmetry": 0.06, "isotope": "2H", "quadrupole_coupling_size_MHz": 0.197, "highest_NQR_line_MHz": 0.151}, "H2": {"Vzz_1e21_V_per_m2": 2.89, "asymmetry": 0.05, "isotope": "2H", "quadrupole_coupling_size_MHz": 0.2, "highest_NQR_line_MHz": 0.152}, "H3": {"Vzz_1e21_V_per_m2": 2.93, "asymmetry": 0.06, "isotope": "2H", "quadrupole_coupling_size_MHz": 0.203, "highest_NQR_line_MHz": 0.155}, "H4": {"Vzz_1e21_V_per_m2": 2.91, "asymmetry": 0.07, "isotope": "2H", "quadrupole_coupling_size_MHz": 0.201, "highest_NQR_line_MHz": 0.154}, "H5": {"Vzz_1e21_V_per_m2": 2.88, "asymmetry": 0.06, "isotope": "2H", "quadrupole_coupling_size_MHz": 0.199, "highest_NQR_line_MHz": 0.152}, "H6": {"Vzz_1e21_V_per_m2": 2.88, "asymmetry": 0.06, "isotope": "2H", "quadrupole_coupling_size_MHz": 0.199, "highest_NQR_line_MHz": 0.153}, "H7": {"Vzz_1e21_V_per_m2": 2.9, "asymmetry": 0.06, "isotope": "2H", "quadrupole_coupling_size_MHz": 0.2, "highest_NQR_line_MHz": 0.153}, "H8": {"Vzz_1e21_V_per_m2": 2.87, "asymmetry": 0.06, "isotope": "2H", "quadrupole_coupling_size_MHz": 0.198, "highest_NQR_line_MHz": 0.151}, "H9": {"Vzz_1e21_V_per_m2": 2.57, "asymmetry": 0.05, "isotope": "2H", "quadrupole_coupling_size_MHz": 0.178, "highest_NQR_line_MHz": 0.136}, "H10": {"Vzz_1e21_V_per_m2": 2.84, "asymmetry": 0.06, "isotope": "2H", "quadrupole_coupling_size_MHz": 0.196, "highest_NQR_line_MHz": 0.15}, "H11": {"Vzz_1e21_V_per_m2": 2.88, "asymmetry": 0.08, "isotope": "2H", "quadrupole_coupling_size_MHz": 0.199, "highest_NQR_line_MHz": 0.153}, "H12": {"Vzz_1e21_V_per_m2": 2.9, "asymmetry": 0.06, "isotope": "2H", "quadrupole_coupling_size_MHz": 0.201, "highest_NQR_line_MHz": 0.153}, "H13": {"Vzz_1e21_V_per_m2": 2.83, "asymmetry": 0.06, "isotope": "2H", "quadrupole_coupling_size_MHz": 0.196, "highest_NQR_line_MHz": 0.15}, "H14": {"Vzz_1e21_V_per_m2": 2.86, "asymmetry": 0.06, "isotope": "2H", "quadrupole_coupling_size_MHz": 0.198, "highest_NQR_line_MHz": 0.151}, "H15": {"Vzz_1e21_V_per_m2": 2.86, "asymmetry": 0.06, "isotope": "2H", "quadrupole_coupling_size_MHz": 0.198, "highest_NQR_line_MHz": 0.151}, "H16": {"Vzz_1e21_V_per_m2": 2.85, "asymmetry": 0.07, "isotope": "2H", "quadrupole_coupling_size_MHz": 0.197, "highest_NQR_line_MHz": 0.151}, "O": {"Vzz_1e21_V_per_m2": -15.3, "asymmetry": 0.12, "isotope": "17O", "quadrupole_coupling_size_MHz": 9.48, "highest_NQR_line_MHz": 2.84}, "N1": {"Vzz_1e21_V_per_m2": -13.2, "asymmetry": 0.52, "Vzz_axis": "at 70° to its shortest bond (to C)", "isotope": "14N", "quadrupole_coupling_size_MHz": 6.52, "highest_NQR_line_MHz": 5.74}, "N2": {"Vzz_1e21_V_per_m2": -11.0, "asymmetry": 0.47, "Vzz_axis": "at 77° to its shortest bond (to C)", "isotope": "14N", "quadrupole_coupling_size_MHz": 5.42, "highest_NQR_line_MHz": 4.7}}}, "ground_state": {"method": "r²SCAN+rVV10", "program": "dft", "energy_above_hull_meV_per_atom": 227, "magnetic_order": "none"}, "notes_on_the_results": {"notes": ["By Löwdin's projections, N1's p orbital along the axis of Vzz holds 1.66 electrons, and the two across it 1.07 each on average; N2's p orbital along the axis of Vzz holds 1.60 electrons, and the two across it 1.11 each on average. These counts move charge from anions to cations, so they compare only between sites with like neighbours, and to about 0.03 electron. In our tests such counts followed large changes of a gradient, but not always those of about 10%.", "Where the asymmetry is near 1, Vzz's sign and axis say little.", "The remaining notes are on the crystal's structure and ground state.", "Its volume ends 6% smaller than in the measured structure from which it began. The calculation leaves out thermal and zero-point expansion."]}, "run_times": {"this_property": ["r²SCAN+rVV10 single point with electric field gradients (41 atoms, 112 k-points): 31 s on 16 vCPUs (AMD EPYC).", "r²SCAN+rVV10 single point (41 atoms, 112 k-points): 33 s on 16 vCPUs (AMD EPYC).", "Together these used 17 vCPU-minutes."]}}